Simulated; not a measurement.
{"fragment": "AlFI3", "formula": "AlFI3", "face": "RhAl(110)", "about": "Part of a network of reactions for the thermal atomic layer deposition of RhAl on itself. The slab was cut from the crystal at rev-vdW-DF2's lattice (a = 2.990 Å), and is 6.4 Å thick, with its lowest 50% of atoms held and Al and Rh outermost. In rev-vdW-DF2 it had the lowest surface energy of 8 endings of 5 low-index faces that aren't polar, each in its smallest cell, at chemical potentials midway between those of the film's equilibria with its two neighbouring solids. In rev-vdW-DF2's tests of this slab with Cl, CO and an adatom, a finer k-mesh than the energies' moved an energy of adsorption by up to 0.04 eV (2.3%), a wider cell (where the site was the same) by 0.009 eV (0.5%), and more held layers by 0.06 eV (3.7%), where the percentages are of those energies' mean size.", "method": "Plane-wave PAW DFT. rev-vdW-DF2 made the structures and vibrations, from starts that learned potentials proposed, and r²SCAN+rVV10, optB88-vdW and RPBE are single points on those structures. optB88-vdW is close kin to rev-vdW-DF2, so their agreement shows little, and RPBE has no dispersion, so it binds large fragments too weakly. A star marks what is adsorbed. Each fragment is alone in its cell on a clean face, where a film that grows is crowded and rough. Energies are electronic, with no zero-point energy unless they say so. The slab is Al32Rh32, with its lowest 32 atoms held, in a cell of 1.01 nm² by 25 Å, with a dipole correction. Its k-mesh is 2×2 shifted for structures and 3×3 for energies, which are extrapolated from a Gaussian smearing of 0.2 eV. Each energy had a search for lower electronic states. rev-vdW-DF2's also tested for a magnet, and the other methods have spin only where it found one. Free molecules and solids were relaxed in rev-vdW-DF2 too, in cells and meshes of their own, and each method has one cutoff for them and the slab. Atoms count as bonded within 1.22 times the sum of their covalent radii plus 0.1 Å, and hollows of different stacking aren't told apart. Wavenumbers are with the slab held still, so by the reduced mass the stretch of a bond to one of its atoms is too low, by up to about half where that atom is much the lighter.", "search": "The learned potential PET-MAD relaxed 112 starts, which were made by docking it at random sites. It then tried 96 changes to the lowest. Another learned potential relaxed 144 more starts. DFT relaxed 2 of the proposed structures.", "known_errors": ["Against 9 binding energies of H, O and small molecules on Ru, Rh and Ir, derived from measurements, the mean absolute error was 0.33 eV (29% of the mean size) in rev-vdW-DF2, 0.49 (43%) in r²SCAN+rVV10, 0.33 (29%) in optB88-vdW and 0.29 (25%) in RPBE. In rev-vdW-DF2, all of them were too strong. RPBE's error is mostly that of NH₃ and two alkanes, which it binds too weakly or not at all. In rev-vdW-DF2, 7 differences between them of over 0.2 eV (0.61 on average) were 25% off, and 100% had the right sign. So rev-vdW-DF2 missed our pass mark (0.2 eV and 25%, with differences under 50% off and 85% right in sign). Trends between faces are barely tested. No measured case had a halogen, a precursor or a large ligand, or was on Mo or a compound.", "In all 26 whole reactions that were checked against tabulated enthalpies (of metal halides, carbonyls and RuO₄), all four methods put the way from the gaseous precursor to the film too far uphill, by a mean 1.6 to 1.9 eV a molecule (47% to 57% of the mean size). Their spread doesn't show this error, and how it's shared among the steps is unknown.", "A random 75 early fragments were searched again, about three times as hard and from another seed. In rev-vdW-DF2 that found a state over 0.1 eV lower (3% of a mean formation energy) in 6 of them, by at most 0.8 eV. The larger ones among them had had about 50 to 65 starts on PET-MAD, where later ones have 112."], "first_starts_that_became_something_else_on_PET-MAD": {"AlFI* + 2 I*": 39, "AlFI2* + I*": 24, "AlF* + 3 I*": 18}, "formation_energy_eV": {"reaction": "Al(solid) + HF(g) + 3 HI(g) → AlFI3* + 2 H2(g)", "rev-vdW-DF2": -7.74, "r²SCAN+rVV10": -8.35, "optB88-vdW": -7.95, "RPBE": -5.92, "range": "2.43 eV, 32% of their mean size (0.61 eV without RPBE)", "signs": "agree"}, "in_rev-vdW-DF2": {"bonded": "Al to 2 Al and 2 Rh; F to 1 Al; I to 1 Al and 2 Rh (×2)", "bonds_to_the_slab_Å": {"Al1–Rh(s)": [2.51, 2.52], "Al1–Al(s)": [2.8, 2.98], "F2–Al(s)": [1.98], "I3–Rh(s)": [2.75, 2.89], "I3–Al(s)": [2.93], "I4–Rh(s)": [2.75, 2.88], "I4–Al(s)": [2.93]}, "own_bonds_Å": {"Al1–F2": 1.8, "Al1–I3": 3.23, "Al1–I4": 3.23, "Al1–I5": 2.51}, "bader_charge_e": -0.27, "bader_charges_e": {"Al1": 2.0, "F2": -0.95, "I3": -0.31, "I4": -0.31, "I5": -0.7}, "work_function_eV": {"clean": 5.05, "with_it": 5.09}, "d_band_centre_of_the_bonded_atoms_when_clean_eV": -1.61, "largest_move_of_a_slab_atom_Å": 0.24, "wavenumbers_cm-1": "22 31 38 45 67 67 91 108 114 158 178 186 242 397 540", "structure_Å": "Al1 0.00 0.00 1.97; F2 1.46 -1.03 2.15; I3 2.14 2.41 2.26; I4 -1.56 -2.82 2.26; I5 -1.06 0.75 4.12; Al(s) 1.78 -1.26 0.21; Al(s) -1.81 1.28 -0.02; Rh(s) 0.80 1.28 -0.04; Rh(s) -0.94 -1.18 -0.04; Al(s) 3.49 1.19 -0.04; Rh(s) 2.49 3.67 -0.16; Al(s) 0.04 -3.69 -0.03; Rh(s) -2.63 -3.57 -0.16"}, "doubts": ["Some of these results are doubtful; see the notes after them."], "notes_on_the_results": {"doubts": ["In DFT 1 of its 2 starts didn't stay whole, and the lowest of those became AlF* + 3 I*, so this minimum may be a high and short-lived one, whose energy is no guide to how strongly the face binds it."]}, "run_times": ["a search for a fragment's poses with the learned potential PET-MAD (69 atoms): 391 s on 16 vCPUs (AMD EPYC).", "relaxations with a learned potential, and not DFT (69 atoms): 28 s on one shared H100.", "rev-vdW-DF2 relaxation of a slab, 3 runs (64 to 69 atoms): 21 to 259 s each on 16 vCPUs (AMD EPYC, Intel Xeon).", "rev-vdW-DF2 single point on a slab, with a search for lower electronic states, 3 runs (64 to 69 atoms): 12 to 176 s each on 16 vCPUs (AMD EPYC).", "r²SCAN+rVV10 single point on a slab, with a search for lower electronic states, 2 runs (64 to 69 atoms): 72 to 121 s each on 16 vCPUs (AMD EPYC).", "optB88-vdW single point on a slab, with a search for lower electronic states, 2 runs (64 to 69 atoms): 21 to 46 s each on 16 vCPUs (AMD EPYC).", "RPBE single point on a slab, with a search for lower electronic states, 2 runs (64 to 69 atoms): 18 to 29 s each on 16 vCPUs (AMD EPYC).", "rev-vdW-DF2 force constants of an adsorbate by finite differences in the DFT code (69 atoms): 392 s on 16 vCPUs (Intel Xeon)."]}